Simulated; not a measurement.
{"formula": "RbGdO2", "space_group": "R-3m", "property": "relaxed structure and formation energy", "method": {"name": "r²SCAN", "program": "dft", "known_error": "On oxides and halides in our tests, it missed measured formation enthalpies by 0.07 eV per atom and volumes by 1% on average. Its competing phases and elements may have used any of our builds. Put on one zero, their energies agreed within 0.13 meV per atom in nine of ten, but about one magnetic run in fifty ended in another state."}, "notes": ["A learned potential took the relaxation's first steps, and DFT finished it. No distortion of lower symmetry was looked for, except any that an order of spins or orbitals brings, so the crystal may be unstable against one.", "The hull is built from a list of measured and predicted phases of these elements, in the same method. Most of those were relaxed by a learned potential and then loosely by DFT, which in a few left the potential's cell as it was.", "The formation energy is relative to bcc Rb, ferromagnetic hcp Gd and O₂ molecules.", "Its gap is called direct or indirect in the zone of the magnetic cell, which is twice as large as the crystal's primitive cell and folds its bands.", "The gap in r²SCAN is typically 20 to 30% too narrow, by our tests.", "r²SCAN can choose the wrong magnetic order, or give one to a crystal that really has none."], "caution": "Some of these results are doubtful; see the notes after them.", "values": {"formation_energy_eV_per_atom": -2.863, "energy_above_hull_meV_per_atom": 0, "cohesive_energy_eV_per_atom": 5.48, "band_gap_eV": 3.84, "gap_is_direct": false, "least_direct_gap_eV": 3.88, "density_g_per_cm3": 6.44, "volume_Å3_per_atom": 17.71, "magnetic_order": "antiferromagnetic", "kind_of_order_is_decided_in_this_method": true, "net_moment_μB_per_formula_unit": 0.0, "dimensions_of_bonding": 3, "is_polar": false, "nearest_neighbours_Å": {"Gd–O": 2.35, "Rb–O": 2.93}, "neighbours": {"Rb": "6 O at 2.93 Å", "Gd": "6 O at 2.35 Å [GdO₆ octahedron, angles 82 to 98°]", "O": "3 Gd at 2.35 Å and 3 Rb at 2.93 Å"}, "shortest_distances_of_other_pairs_Å": {"Rb–Rb": 3.54, "Gd–Gd": 3.54, "Rb–Gd": 3.85}, "lowest_mixture_of_other_formulas": [{"formula": "Gd2O3", "space_group": "Ia-3", "share_of_atoms": 0.5, "formation_energy_eV_per_atom": -3.722, "structure_is_from": "the Materials Project"}, {"formula": "Rb5GdO4", "space_group": "Pmmn", "share_of_atoms": 0.5, "formation_energy_eV_per_atom": -1.779, "structure_is_by_analogy": true}], "energy_above_that_mixture_meV_per_atom": -113}, "measured": ["Measured at an unlisted temperature: a = 3.548 Å and c = 19.580 Å (Brunn and Hoppe, Zeitschrift für anorganische und allgemeine Chemie 417, 213, 1975; COD 1534332). The relaxed volume is 0.4% smaller. In the measured cell, the relaxed fractional coordinates put every atom within 0.12 Å of its measured place.", "Measured: volume 17.79 Å³/atom (diffraction)."], "structure": {"cell": {"a": 3.542, "c": 19.568}, "sites": [["Rb", "3a", 0, 0, 0], ["Gd", "3b", 0, 0, 0.5], ["O", "6c", 0, 0, 0.2261]], "relaxed_in": "r²SCAN", "before_relaxation": {"source": "a measured one from the Crystallography Open Database", "space_group": "R-3m", "cell": {"a": 3.548, "c": 19.58}, "sites": [["Rb", "3a", 0, 0, 0], ["Gd", "3b", 0, 0, 0.5], ["O", "6c", 0, 0, 0.22]]}}, "notes_on_the_results": {"notes": ["Through its 6 O, Gd shares edges with 6 Gd. That count leaves out Rb.", "Another structure of this formula, one built by analogy with a form of CsGdO₂, in space group P6_3/mmc, lies 1 meV per atom below the crystal, which counts as a tie, and has nearly the same volume.", "The relaxed crystal is itself among the listed phases, one from the Materials Project, and the Materials Project or the COD lists a sample in its space group."]}, "run_times": {"relaxation_and_ground_state": ["r²SCAN single point, 9 runs (spin-polarised): from 5 s (4 atoms, 200 k-points, light settings) to 12 s (4 atoms, 578 k-points) on 4 vCPUs (AMD EPYC), summing to 71 s.", "r²SCAN single point, 4 runs (spin-polarised): from 7 s to 9 s (both of those: 16 atoms, 64 k-points, light settings) on 16 vCPUs (AMD EPYC), summing to 31 s.", "r²SCAN relaxation (4 atoms, 196 k-points, spin-polarised, 5 steps): 9 s on 4 vCPUs (AMD EPYC).", "r²SCAN single point with band energies, 2 runs (8 atoms, 392 k-points, spin-polarised): 9 s (bands at 28 k-points) and 15 s (bands at 142 k-points) on 16 vCPUs (AMD EPYC).", "Together these used 20 vCPU-minutes."]}}